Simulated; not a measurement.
{"formula": "HfTaCo2H6", "space_group": "Amm2", "property": "magnetic ground state among collinear orders", "method": {"name": "r²SCAN", "program": "dft", "known_error": "On metals of V to Ni other than oxides and halides in our tests, it told rightly whether a magnet has a net moment or is an antiferromagnet in 82 of 96, made strong magnets' net moments 14% too large on average, and gave moments to 13 of 22 that have no magnetic order. Its competing phases and elements may have used any of our builds. Put on one zero, their energies agreed within 0.13 meV per atom in nine of ten, but about one magnetic run in fifty ended in another state."}, "notes": ["The moments are spins alone, and a site's is that within a sphere whose radius is about 0.4 of its atom's shortest bond.", "A label such as Co1 counts that element's sites, in the structure's order.", "The values with spin–orbit coupling rest on a further run, with no atom moved and the spins started along c. All the others leave it out.", "Plain r²SCAN's moments in the antiferromagnetic metals that we tested were about right where the measured ones are large, but 1 to 2 μB too high where those are about 2 μB or less. Plain r²SCAN also gives moments, small or large, to many metals that have no magnetic order.", "r²SCAN puts the magnetic metals Cr, Fe and Co too low in energy beside many of their compounds, so this crystal's energy above the hull may be too high."], "caution": "Some of these results are doubtful; see the notes after them.", "structure": {"cell": {"a": 4.261, "b": 3.41, "c": 10.08}, "sites": [["Hf", "2a", 0, 0, 0], ["Ta", "2b", 0.5, 0, 0.2677], ["Co", "2a", 0, 0, 0.7073], ["Co", "2b", 0.5, 0, 0.5609], ["H", "2a", 0, 0, 0.2135], ["H", "2b", 0.5, 0, 0.0624], ["H", "4c", 0.2533, 0, 0.437], ["H", "4c", 0.2675, 0, 0.8196]], "relaxed_in": "r²SCAN", "starting_structure": "a calculated one, made by putting other elements into a structure from the Materials Project or the Crystallography Open Database and relaxing it with the learned potential PET-OMat"}, "values": {"magnetic_order": "antiferromagnetic", "kind_of_order_is_decided_in_this_method": true, "net_moment_μB_per_formula_unit": 0.0, "site_moments_μB": {"Ta": [0.05, -0.05], "Co1": [0.63, -0.63], "Co2": [1.02, -1.02]}, "with_spin_orbit": {"sizes_of_spin_moments_μB": {"Co": {"from": 0.65, "to": 1.02}}}, "without_it_on_the_same_k_points": {"sizes_of_spin_moments_μB": {"Co": {"from": 0.65, "to": 1.02}}}, "list_of_orders": [{"order": "the ground state's order (spins opposed in none of the Co1–Co2 pairs at 2.59 Å, all of the Co1–Co1 pairs at 3.47 Å, all of the Co2–Co2 pairs at 3.47 Å, none at 4.22 Å and half of the Co1–Co2 pairs at 4.43 Å)", "energy_meV_per_magnetic_atom": -3.5}, {"order": "parallel spins", "energy_meV_per_magnetic_atom": 0}, {"order": "spins opposed in all of the Co2–Co2 pairs at 3.47 Å and all at 4.22 Å (1.1 μB on only half of the Co)", "energy_meV_per_magnetic_atom": 7.2}]}, "ground_state": {"method": "r²SCAN", "program": "dft", "energy_above_hull_meV_per_atom": 14}, "notes_on_the_results": {"notes": ["By their coarse meshes of k-points, the list's energies can be several meV off.", "Spins are parallel out to 2.59 Å, and opposed in all of the Co1–Co1 pairs at 3.41 Å and in all of the Co2–Co2 pairs at 3.41 Å. The spins form alternating (011) layers, 3.2 Å apart.", "This is the lowest state found from 11 collinear starts. The list's distances and energies, per Co, are from rougher runs with fewer k-points, on the structure relaxed from parallel spins. With the two compared states relaxed and with the full k-points, this state lies 12.8 meV per Co below parallel spins. The list leaves out further states, from +41 up.", "In its magnetic order, a distortion strains the crystal by up to 0.2% and shifts atoms by up to 0.04 Å, which is averaged out in the structure that is given. Before that averaging, Co1 has 4 H (2 at 1.61, 1 at 1.69 and 1 at 1.72 Å)."]}}